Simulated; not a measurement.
{"formula": "Hg4CdF10", "space_group": "I4/m", "property": "relaxed structure and formation energy", "method": {"name": "r²SCAN", "program": "our DFT code", "known_error": "On oxides and halides in our tests, it missed measured formation enthalpies by 0.07 eV per atom and volumes by 1% on average. Its competing phases and elements may have used any of our builds. Put on one zero, their energies agreed within 0.13 meV per atom in nine of ten, but about one magnetic run in fifty ended in another state."}, "notes": ["A learned potential took the relaxation's first steps, and DFT finished it. No distortion of lower symmetry was looked for, except any that an order of spins or orbitals brings, so the crystal may be unstable against one.", "The values with spin–orbit coupling rest on a further run, with no atom moved. All the others leave it out. In our tests on six compounds, our DFT code and VASP differed by 0.01 eV per atom on average in the coupling's effect on the formation energy.", "The hull is built from a list of measured and predicted phases of these elements, in the same method. Most of those were relaxed by a learned potential and then loosely by DFT, which in a few left the potential's cell as it was.", "A label such as F1 counts that element's sites, in the structure's order.", "The formation energy is relative to solid Hg, hcp Cd and F₂ molecules.", "Our list of phases has no other structure of this formula, so none was compared.", "The gap of a halide in r²SCAN is typically 25 to 35% too narrow, by our tests.", "With spin–orbit coupling a gap in r²SCAN is usually too narrow, so it needn't be nearer the real one than the gap without."], "structure": {"cell": {"a": 8.721, "c": 5.517}, "sites": [["Hg", "8h", 0.2011, 0.3996, 0], ["Cd", "2a", 0, 0, 0], ["F", "4d", 0, 0.5, 0.25], ["F", "16i", 0.0986, 0.1962, 0.2455]], "relaxed_in": "r²SCAN", "before_relaxation": {"source": "a calculated one from the Alexandria database", "space_group": "I4/m", "cell": {"a": 8.88, "c": 5.616}, "sites": [["Hg", "8h", 0.2011, 0.3994, 0], ["Cd", "2a", 0, 0, 0], ["F", "4d", 0, 0.5, 0.25], ["F", "16i", 0.0986, 0.1963, 0.2457]]}}, "values": {"formation_energy_eV_per_atom": -1.789, "energy_above_hull_meV_per_atom": 1, "cohesive_energy_eV_per_atom": 2.57, "band_gap_eV": 1.81, "gap_is_direct": true, "least_direct_gap_eV": 1.81, "density_g_per_cm3": 8.75, "volume_Å3_per_atom": 13.99, "magnetic_order": "none", "formation_energy_with_spin_orbit_eV_per_atom": -1.77, "band_gap_with_spin_orbit_eV": 1.46, "least_direct_gap_with_spin_orbit_eV": 1.46, "dimensions_of_bonding": 3, "is_polar": false, "nearest_neighbours_Å": {"Cd–F": 2.35, "Hg–F": 2.39}, "neighbours": {"Hg": "8 F (2 at 2.39 and 6 at 2.40 Å) [HgF₈ cube]", "Cd": "8 F at 2.35 Å [CdF₈ cube]", "F1": "4 Hg at 2.40 Å", "F2": "1 Cd at 2.35 Å and 3 Hg (1 at 2.39 and 2 at 2.40 Å)"}, "shortest_distances_of_other_pairs_Å": {"Hg–Hg": 3.89, "Hg–Cd": 3.89}, "lowest_mixture_of_other_formulas": [{"formula": "HgF2", "space_group": "Fm-3m", "share_of_atoms": 0.8, "formation_energy_eV_per_atom": -1.614, "structure_is_from": "the Materials Project"}, {"formula": "CdF2", "space_group": "Fm-3m", "share_of_atoms": 0.2, "formation_energy_eV_per_atom": -2.495, "structure_is_from": "the Materials Project"}], "energy_above_that_mixture_meV_per_atom": 1}, "notes_on_the_results": {"notes": ["Through its 8 F, Hg shares edges with 9 Hg and 3 Cd. Through its 8 F, Cd shares edges with 12 Hg.", "The relaxed crystal is itself among the listed phases, one from Alexandria.", "No moments survive from a start with parallel spins.", "The band gap is direct, at Γ."]}, "run_times": {"relaxation_and_ground_state": ["The learned potential PET-MAD, first guess at the structure, which DFT may not use (15 atoms): 9 s on 4 vCPUs (AMD EPYC).", "Our DFT code, r²SCAN single point, 2 runs (15 atoms): 6 s (32 k-points) and 23 s (45 k-points, spin-polarised) on 4 vCPUs (Intel Xeon).", "Our DFT code, r²SCAN relaxation (15 atoms, 45 k-points, 4 steps): 14 s on 4 vCPUs (Intel Xeon).", "Our DFT code, r²SCAN relaxation (15 atoms, 180 k-points, 2 steps): 13 s on 16 vCPUs (Intel Xeon).", "Our DFT code, r²SCAN single point with band energies, 2 runs (15 atoms, 45 k-points): 6 s (bands at 3 k-points) and 14 s (bands at 42 k-points) on 4 vCPUs (Intel Xeon).", "Our DFT code, r²SCAN+SOC single point with band energies, 2 runs (15 atoms, 32 k-points): 9 s (bands at 7 k-points) and 11 s (with a search for the band edges over many further k-points) on 16 vCPUs (Intel Xeon).", "Together these used 14 vCPU-minutes."]}}